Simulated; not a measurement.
{"formula": "Sr2YBiO6", "space_group": "P2_1/c", "property": "Bader charges", "method": {"name": "r²SCAN, with Bader's analysis of the density", "program": "our DFT code", "known_error": "In our tests on over 100 crystals, our DFT code's and VASP's mean charges of an element differed by 0.01 e in the median, and by about 0.3 e at most, in perchlorates, where our DFT code's match a calculation with all the electrons."}, "notes": ["A Bader charge is not an oxidation state: in a salt it's usually smaller, and in an alloy it also counts how the atoms share the space.", "Our own script averages the atoms' charges, and gives any maximum of the density on a bond between two like atoms of a non-metal or metalloid to those atoms.", "The values leave out spin–orbit coupling.", "The remaining notes are on the crystal's structure and ground state.", "The gap in r²SCAN is typically 20 to 30% too narrow, by our tests."], "caution": "The crystal's structure or ground state is in some doubt; see the notes after the results.", "structure": {"cell": {"a": 5.891, "b": 6.006, "c": 10.24, "beta": 124.98}, "sites": [["Sr", "4e", 0.2609, 0.0429, 0.75], ["Y", "2a", 0, 0, 0], ["Bi", "2d", 0.5, 0, 0.5], ["O", "4e", 0.1676, 0.0312, 0.2585], ["O", "4e", 0.2616, 0.7001, 0.047], ["O", "4e", 0.353, 0.2151, 0.0497]], "relaxed_in": "r²SCAN", "starting_structure": "a calculated one from the Alexandria database"}, "values": {"mean_charges_e": {"Sr": 1.62, "Y": 2.22, "Bi": 2.6, "O": -1.34}, "mean_basin_volumes_Å3": {"Sr": 16.9, "Y": 12.1, "Bi": 12.3, "O": 15.1}}, "ground_state": {"method": "r²SCAN", "program": "our DFT code", "energy_above_hull_meV_per_atom": 0, "magnetic_order": "none"}, "notes_on_the_results": {"notes": ["The remaining notes are on the crystal's structure and ground state.", "Learned potentials relaxed some other structures of this formula and put them higher, and DFT didn't calculate them, so one may still be lower."]}, "run_times": {"this_property": ["Our DFT code, r²SCAN single point with Bader charges (20 atoms, 140 k-points): 12 s on 16 vCPUs (AMD EPYC)."]}}